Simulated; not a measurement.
{"formula": "La5Pb3C", "space_group": "P6_3/mcm", "property": "relaxed structure and formation energy", "method": {"name": "r²SCAN", "program": "our DFT code", "known_error": "On alloys and other crystals with few anions or none in our tests, it missed measured formation enthalpies by 0.05 eV per atom and volumes by 1.5% on average. Its competing phases and elements may have used any of our builds. Put on one zero, their energies agreed within 0.13 meV per atom in nine of ten, but about one magnetic run in fifty ended in another state."}, "notes": ["A learned potential took the relaxation's first steps, and DFT finished it. No distortion of lower symmetry was looked for, except any that an order of spins or orbitals brings, so the crystal may be unstable against one.", "The hull is built from a list of measured and predicted phases of these elements, in the same method. Most of those were relaxed by a learned potential and then loosely by DFT, which in a few left the potential's cell as it was.", "Without spin–orbit coupling, which lowers free atoms of Tl, Pb, Bi and Po, the cohesive energy is too high.", "The states at the Fermi level are averaged over about 0.1 eV.", "A label such as La1 counts that element's sites, in the structure's order.", "The formation energy is relative to double hcp La, fcc Pb and graphite.", "Our list of phases has no other structure of this formula, so none was compared."], "caution": "Some of these results are doubtful; see the notes after them.", "values": {"formation_energy_eV_per_atom": -0.698, "energy_above_hull_meV_per_atom": 37, "cohesive_energy_eV_per_atom": 4.67, "band_gap_eV": 0.0, "states_at_fermi_level_per_eV_per_atom": 0.74, "unenhanced_sommerfeld_coefficient_mJ_per_K2_per_mol_of_atoms": 1.74, "density_g_per_cm3": 7.86, "volume_Å3_per_atom": 31.16, "magnetic_order": "ferromagnetic", "kind_of_order_is_decided_in_this_method": false, "net_moment_μB_per_formula_unit": 1.1, "formation_energy_with_spin_orbit_eV_per_atom": -0.724, "band_gap_with_spin_orbit_eV": 0.0, "states_at_fermi_level_with_spin_orbit_per_eV_per_atom": 0.91, "dimensions_of_bonding": 3, "is_polar": false, "nearest_neighbours_Å": {"La–C": 2.68, "La–Pb": 3.39}, "neighbours": {"La1": "6 Pb at 3.39 Å and 2 La at 3.51 Å", "La2": "2 C at 2.68 Å (82° apart), 5 Pb (2 at 3.44, 1 at 3.61 and 2 at 4.01 Å) and 2 La at 3.51 Å", "Pb": "9 La at 3.39 to 4.01 Å and 2 Pb at 3.89 Å", "C": "6 La at 2.68 Å [CLa₆ octahedron, angles 82 to 98°]"}, "lowest_mixture_of_other_formulas": [{"formula": "La4Pb3", "space_group": "I-43d", "share_of_atoms": 0.676, "formation_energy_eV_per_atom": -0.848, "structure_is_from": "the Materials Project"}, {"formula": "La3PbC", "space_group": "Pm-3m", "share_of_atoms": 0.217, "formation_energy_eV_per_atom": -0.581, "structure_is_from": "the Materials Project"}, {"formula": "La4C7", "space_group": "P2_1/c", "share_of_atoms": 0.106, "formation_energy_eV_per_atom": -0.325, "structure_is_by_analogy": true}], "energy_above_that_mixture_meV_per_atom": 37}, "structure": {"cell": {"a": 9.601, "c": 7.026}, "sites": [["La", "4d", "1/3", "2/3", 0], ["La", "6g", 0.2109, 0, 0.25], ["Pb", "6g", 0.5869, 0, 0.25], ["C", "2b", 0, 0, 0]], "relaxed_in": "r²SCAN", "before_relaxation": {"source": "a calculated one from the Materials Project", "space_group": "P6_3/mcm", "cell": {"a": 9.723, "c": 6.863}, "sites": [["La", "4d", "1/3", "2/3", 0], ["La", "6g", 0.2102, 0, 0.25], ["Pb", "6g", 0.5951, 0, 0.25], ["C", "2b", 0, 0, 0]]}}, "notes_on_the_results": {"notes": ["The values with spin–orbit coupling rest on a further run, with no atom moved and the spins started along c. All the others leave it out. In our tests on six compounds, our DFT code and VASP differed by 0.01 eV per atom on average in the coupling's effect on the formation energy. The coupling's change in the states at the Fermi level is only rough, above all near a band's edge, since its tetrahedra aren't corrected for the bands' curvature.", "The relaxed crystal is itself among the listed phases, one from the Materials Project, and the Materials Project or the COD lists a sample in its space group.", "The magnetic order is undecided, since a rougher run with opposed spins, which are slight within the atomic spheres, ended near or below parallel spins and wasn't followed up. DFT often gives a metal weak moments that the real one lacks, so this one's may not be real.", "Spin–orbit coupling's change in the states at the Fermi level is so large that it may come from a sharp peak in the density of states, and is then unreliable."]}, "run_times": {"relaxation_and_ground_state": ["Our DFT code, r²SCAN single point, 11 runs: from 24 s to 2.6 min (both of those: 18 atoms, 80 k-points, spin-polarised, light settings) on 4 vCPUs, summing to 13 min.", "Our DFT code, r²SCAN single point (36 atoms, 40 k-points, spin-polarised, light settings): 4 s on one H100 GPU.", "Our DFT code, r²SCAN relaxation, 2 runs (18 atoms, 96 k-points): 45 s (5 steps) and 68 s (spin-polarised, 4 steps) on 4 vCPUs.", "Our DFT code, r²SCAN single point with band energies (18 atoms, 175 k-points, bands at 68 k-points, spin-polarised): 2.2 min on 4 vCPUs (Intel Xeon 6975P-C).", "Our DFT code, r²SCAN single point with density of states (18 atoms, 36 k-points, 288-point k-mesh for the density of states, spin-polarised): 2.7 min on 4 vCPUs (Intel Xeon Platinum 8488C).", "Our DFT code, r²SCAN+SOC single point with density of states (18 atoms, 36 k-points, 288-point k-mesh for the density of states): 75 min on 4 vCPUs (Intel Xeon Platinum 8259CL).", "Together these used 6.3 vCPU-hours and 4 s of an H100."]}}